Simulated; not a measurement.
{"formula": "Y5Co2", "space_group": "C2/c", "property": "relaxed structure and formation energy", "method": {"name": "r²SCAN", "program": "dft", "known_error": "On magnetic metals in our tests, it missed measured formation enthalpies by 0.08 eV per atom and volumes by 2% on average. Its competing phases and elements may have used any of our builds. Put on one zero, their energies agreed within 0.13 meV per atom in nine of ten, but about one magnetic run in fifty ended in another state."}, "notes": ["A learned potential took the relaxation's first steps, and DFT finished it. No distortion of lower symmetry was looked for, except any that an order of spins or orbitals brings, so the crystal may be unstable against one.", "The hull is built from a list of measured and predicted phases of these elements, in the same method. Most of those were relaxed by a learned potential and then loosely by DFT, which in a few left the potential's cell as it was.", "In our tests the cohesive energies of 22 transition metals missed by 0.4 eV per atom on average, and a compound carries its elements' errors in proportion.", "The states at the Fermi level are averaged over about 0.1 eV.", "A label such as Y1 counts that element's sites, in the structure's order.", "The formation energy is relative to hcp Y (ferromagnetic in r²SCAN, unlike the real metal; the moments lower that metal by about 40 meV per Y atom) and ferromagnetic fcc Co (lower in r²SCAN than its usual form).", "Our list of phases has no other structure of this formula, so none was compared.", "r²SCAN puts the magnetic metals Cr, Fe and Co too low in energy beside many of their compounds, so one that has been made can seem unstable, most of all where that element is among its competing phases. In our tests, the formation energies of CoSb, Co₂P, Zr₂Co, HfCo₂, FeGe, FeSi and Cr₃Si lay about 0.1 to 0.2 eV per atom above measured ones, but those of Pt's alloys with Cr or Fe (CrPt₃, FePt, FePt₃ and Fe₃Pt) lay about as far below.", "r²SCAN can give a metal moments that are too large, or that the real one lacks, and can choose the wrong order."], "values": {"formation_energy_eV_per_atom": -0.032, "energy_above_hull_meV_per_atom": 34, "cohesive_energy_eV_per_atom": 4.33, "band_gap_eV": 0.0, "states_at_fermi_level_per_eV_per_atom": 0.94, "unenhanced_sommerfeld_coefficient_mJ_per_K2_per_mol_of_atoms": 2.22, "density_g_per_cm3": 5.25, "volume_Å3_per_atom": 25.41, "magnetic_order": "antiferromagnetic", "kind_of_order_is_decided_in_this_method": true, "net_moment_μB_per_formula_unit": 0.0, "dimensions_of_bonding": 3, "is_polar": false, "nearest_neighbours_Å": {"Y–Co": 2.66}, "neighbours": {"Y1": "4 Co (2 at 2.88 and 2 at 2.93 Å) and 8 Y (2 at 3.43, 2 at 3.44 and 4 at 3.60 Å)", "Y2": "2 Co at 2.66 and 2.76 Å (137° apart) and 10 Y at 3.44 to 3.84 Å [1 more Co at 3.50 Å]", "Y3": "3 Co (1 at 2.75, 1 at 2.88 and 1 at 3.10 Å) and 9 Y at 3.43 to 3.63 Å", "Co": "7 Y at 2.66 to 3.10 Å"}, "lowest_mixture_of_other_formulas": [{"formula": "YCo", "space_group": "R-3m", "share_of_atoms": 0.571, "formation_energy_eV_per_atom": -0.116, "structure_is_from": "the Materials Project"}, {"formula": "Y", "share_of_atoms": 0.429}], "energy_above_that_mixture_meV_per_atom": 34}, "structure": {"cell": {"a": 15.989, "b": 6.416, "c": 6.98, "beta": 96.52}, "sites": [["Y", "4e", 0, 0.0676, 0.25], ["Y", "8f", 0.0943, 0.3907, 0.9122], ["Y", "8f", 0.2156, 0.068, 0.3157], ["Co", "8f", 0.1121, 0.2166, 0.5734]], "relaxed_in": "r²SCAN", "before_relaxation": {"source": "a calculated one from the Open Quantum Materials Database", "space_group": "C2/c", "cell": {"a": 16.025, "b": 6.333, "c": 6.955, "beta": 96.68}, "sites": [["Y", "4e", 0, 0.0698, 0.25], ["Y", "8f", 0.095, 0.3934, 0.9122], ["Y", "8f", 0.2153, 0.069, 0.3159], ["Co", "8f", 0.1117, 0.2129, 0.573]]}}, "notes_on_the_results": {"notes": ["The relaxed crystal is itself among the listed phases, one built by analogy with a form of Y₅Ir₂."]}, "run_times": {"relaxation_and_ground_state": ["The learned potential PET-OMat, first guess at the structure, which DFT may not use (14 atoms): 8 s on 4 vCPUs (AMD EPYC).", "r²SCAN single point, 2 runs (14 atoms, spin-polarised): 31 s (30 k-points) and 64 s (32 k-points) on 4 vCPUs (AMD EPYC).", "r²SCAN single point, 13 runs: from 9 s (14 atoms, 120 k-points, light settings) to 98 s (14 atoms, 120 k-points, spin-polarised, light settings) on 16 vCPUs, summing to 8.3 min.", "r²SCAN relaxation, 4 runs (14 atoms, 120 k-points, 6 steps): from 25 s to 84 s (spin-polarised) on 16 vCPUs, summing to 4.3 min.", "r²SCAN single point with band energies (14 atoms, 240 k-points, bands at 191 k-points, spin-polarised): 2.0 min on 16 vCPUs (AMD EPYC).", "Together these used 4.0 vCPU-hours."]}}